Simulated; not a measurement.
{"formula": "NbAuBi", "space_group": "I4/mmm", "property": "relaxed structure and formation energy", "method": {"name": "r²SCAN", "program": "dft", "known_error": "On compounds other than oxides and halides in our tests, it missed measured formation enthalpies by 0.06 eV per atom and volumes by 1.6% on average. Its competing phases and elements may have used any of our builds. Put on one zero, their energies agreed within 0.13 meV per atom in nine of ten, but about one magnetic run in fifty ended in another state."}, "notes": ["A learned potential took the relaxation's first steps, and DFT finished it. No distortion of lower symmetry was looked for, except any that an order of spins or orbitals brings, so the crystal may be unstable against one.", "The hull is built from a list of measured and predicted phases of these elements, in the same method. Most of those were relaxed by a learned potential and then loosely by DFT, which in a few left the potential's cell as it was.", "In our tests the cohesive energies of 22 transition metals missed by 0.4 eV per atom on average, and a compound carries its elements' errors in proportion.", "Without spin–orbit coupling, which lowers free atoms of Tl, Pb, Bi and Po, the cohesive energy is too high.", "The states at the Fermi level are averaged over about 0.1 eV.", "The formation energy is relative to bcc Nb, fcc Au and rhombohedral Bi.", "Our list of phases has no other structure of this formula, so none was compared."], "structure": {"cell": {"a": 4.231, "c": 14.711}, "sites": [["Nb", "4c", 0, 0.5, 0], ["Au", "4e", 0, 0, 0.1321], ["Bi", "4e", 0, 0, 0.3426]], "relaxed_in": "r²SCAN", "before_relaxation": {"source": "a calculated one from the Alexandria database", "space_group": "I4/mmm", "cell": {"a": 4.255, "c": 14.906}, "sites": [["Nb", "4c", 0, 0.5, 0], ["Au", "4e", 0, 0, 0.1309], ["Bi", "4e", 0, 0, 0.3415]]}}, "values": {"formation_energy_eV_per_atom": -0.081, "energy_above_hull_meV_per_atom": 42, "cohesive_energy_eV_per_atom": 4.13, "band_gap_eV": 0.0, "states_at_fermi_level_per_eV_per_atom": 0.5, "unenhanced_sommerfeld_coefficient_mJ_per_K2_per_mol_of_atoms": 1.19, "density_g_per_cm3": 12.58, "volume_Å3_per_atom": 21.94, "magnetic_order": "none", "formation_energy_with_spin_orbit_eV_per_atom": -0.04, "band_gap_with_spin_orbit_eV": 0.0, "states_at_fermi_level_with_spin_orbit_per_eV_per_atom": 0.55, "dimensions_of_bonding": 3, "is_polar": false, "nearest_neighbours_Å": {"Nb–Au": 2.87, "Au–Bi": 3.01}, "neighbours": {"Nb": "4 Au at 2.87 Å, 4 Nb at 2.99 Å and 4 Bi at 3.14 Å [cuboctahedron]", "Au": "4 Nb at 2.87 Å and 5 Bi (4 at 3.01 and 1 at 3.10 Å)", "Bi": "5 Au (4 at 3.01 and 1 at 3.10 Å) and 4 Nb at 3.14 Å"}, "shortest_distances_of_other_pairs_Å": {"Au–Au": 3.89}, "lowest_mixture_of_other_formulas": [{"formula": "Nb3Au2", "space_group": "I4/mmm", "share_of_atoms": 0.417, "formation_energy_eV_per_atom": -0.193, "structure_is_from": "the Materials Project"}, {"formula": "Bi", "share_of_atoms": 0.333}, {"formula": "NbAu2", "space_group": "P6/mmm", "share_of_atoms": 0.25, "formation_energy_eV_per_atom": -0.168, "structure_is_from": "the Materials Project"}], "energy_above_that_mixture_meV_per_atom": 42}, "notes_on_the_results": {"notes": ["The values with spin–orbit coupling rest on a further run, with no atom moved. All the others leave it out. In our tests on four compounds of Pb, formation energies lay 0.12 eV per atom below measured enthalpies on average without the coupling, and 0.03 below with it. The coupling's change in the states at the Fermi level is only rough, above all near a band's edge, since its tetrahedra aren't corrected for the bands' curvature.", "No lower state came from starting with parallel or opposed spins."]}, "run_times": {"relaxation_and_ground_state": ["The learned potential PET-MAD, first guess at the structure, which DFT may not use (6 atoms): 14 s on 4 vCPUs (AMD EPYC).", "r²SCAN single point, 11 runs: from 6 s (6 atoms, 243 k-points, light settings) to 33 s (12 atoms, 144 k-points, spin-polarised, light settings) on 4 vCPUs (AMD EPYC), summing to 2.7 min.", "r²SCAN single point (12 atoms, 144 k-points, spin-polarised, light settings): 17 s on 16 vCPUs (AMD EPYC).", "r²SCAN relaxation (6 atoms, 288 k-points, 6 steps): 14 s on 4 vCPUs (AMD EPYC).", "r²SCAN relaxation (6 atoms, 800 k-points, 4 steps): 7 s on 16 vCPUs (AMD EPYC).", "r²SCAN single point with band energies (6 atoms, 400 k-points, bands at 172 k-points): 16 s on 4 vCPUs (AMD EPYC).", "r²SCAN single point with density of states (6 atoms, 147 k-points, 1,176-point k-mesh for the density of states): 15 s on 4 vCPUs (AMD EPYC).", "r²SCAN+SOC single point with density of states (6 atoms, 147 k-points, 1,176-point k-mesh for the density of states): 15 s on 16 vCPUs (AMD EPYC).", "Together these used 25 vCPU-minutes."]}}